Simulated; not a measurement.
{"formula": "Y2O2Se", "space_group": "P6_3/mmc", "property": "infrared spectrum", "method": {"name": "r²SCAN, from the harmonic vibrations at Γ and the Born charges", "program": "dft", "known_error": "In our tests of r²SCAN on 200 measured infrared and Raman lines of 41 crystals, half of the frequencies were within 1.6% and nine in ten within 7%, soft ones worst, but no intensity was compared with a measurement."}, "notes": ["By symmetry, the optical modes are 2A1g + 2E1g + 3E2g, seen in Raman spectra alone; 2A2u + 2E1u, seen in infrared spectra alone; and 3B1g + 2B2u + 2E2u, seen in neither.", "Only a few kinds of bond are examined in naming a mode's motion, so it may also stretch others.", "The lines are at their harmonic, transverse frequencies. Stability away from Γ wasn't calculated. Intensities are areas, averaged over directions and for a mole of the formula as it's written. A relative one has the largest as 100, and is null where symmetry forbids the line. Brackets give the direction of the field that is absorbed. Only the main shares of the kinetic energy are given.", "The remaining notes are on the crystal's structure and ground state.", "The gap in r²SCAN is typically 20 to 30% too narrow, by our tests."], "values": {"infrared_active_lines": 4, "strongest_line_cm-1": 360, "its_intensity_km_per_mol": 2137, "total_intensity_km_per_mol": 3785, "highest_polar_longitudinal_frequency_cm-1": 566, "lines": [{"frequency_cm-1": 75, "symmetry": "E2u", "relative_intensity": null, "raman_active": false, "kinetic_energy": "Y 87%"}, {"frequency_cm-1": 94, "symmetry": "E2g", "relative_intensity": null, "raman_active": true, "kinetic_energy": "Se 61%, Y 36%"}, {"frequency_cm-1": 137, "symmetry": "E1g", "relative_intensity": null, "raman_active": true, "kinetic_energy": "Y 97%"}, {"frequency_cm-1": 139, "symmetry": "B2u", "relative_intensity": null, "raman_active": false, "kinetic_energy": "Y 83%, O 17%"}, {"frequency_cm-1": 146, "symmetry": "E1u (⊥ c)", "relative_intensity": 9, "raman_active": false, "kinetic_energy": "Se 72%, Y 25%"}, {"frequency_cm-1": 150, "symmetry": "B1g", "relative_intensity": null, "raman_active": false, "kinetic_energy": "Se 69%, Y 30%"}, {"frequency_cm-1": 161, "symmetry": "E2g", "relative_intensity": null, "raman_active": true, "kinetic_energy": "Y 60%, Se 38%"}, {"frequency_cm-1": 186, "symmetry": "A2u (∥ c)", "relative_intensity": 16, "raman_active": false, "kinetic_energy": "Se 68%, Y 32%"}, {"frequency_cm-1": 257, "symmetry": "A1g", "relative_intensity": null, "raman_active": true, "kinetic_energy": "Y 97%"}, {"frequency_cm-1": 276, "symmetry": "B1g", "relative_intensity": null, "raman_active": false, "kinetic_energy": "Y 67%, Se 31%"}, {"frequency_cm-1": 360, "symmetry": "E1u (⊥ c)", "relative_intensity": 100, "raman_active": false, "kinetic_energy": "O 87%", "motion": "stretches Y–O"}, {"frequency_cm-1": 362, "symmetry": "E2u", "relative_intensity": null, "raman_active": false, "kinetic_energy": "O 87%", "motion": "stretches Y–O"}, {"frequency_cm-1": 416, "symmetry": "A2u (∥ c)", "relative_intensity": 52, "raman_active": false, "kinetic_energy": "O 89%", "motion": "stretches Y–O"}, {"frequency_cm-1": 418, "symmetry": "E2g", "relative_intensity": null, "raman_active": true, "kinetic_energy": "O 96%", "motion": "stretches Y–O"}, {"frequency_cm-1": 420, "symmetry": "E1g", "relative_intensity": null, "raman_active": true, "kinetic_energy": "O 97%", "motion": "stretches Y–O"}, {"frequency_cm-1": 461, "symmetry": "B1g", "relative_intensity": null, "raman_active": false, "kinetic_energy": "O 97%", "motion": "stretches Y–O"}, {"frequency_cm-1": 462, "symmetry": "A1g", "relative_intensity": null, "raman_active": true, "kinetic_energy": "O 97%", "motion": "stretches Y–O"}, {"frequency_cm-1": 568, "symmetry": "B2u", "relative_intensity": null, "raman_active": false, "kinetic_energy": "O 83%, Y 17%", "motion": "stretches Y–O"}]}, "structure": {"cell": {"a": 3.826, "c": 13.682}, "sites": [["Y", "4f", "1/3", "2/3", 0.1039], ["O", "4f", "1/3", "2/3", 0.5629], ["Se", "2b", 0, 0, 0.25]], "relaxed_in": "r²SCAN", "starting_structure": "a calculated one from the Alexandria database"}, "ground_state": {"method": "r²SCAN", "program": "dft", "energy_above_hull_meV_per_atom": 0, "magnetic_order": "none"}, "notes_on_the_results": {"notes": ["The Born charges, as means over directions and each element's atoms, are 3.75 for Y, −2.71 for O and −2.09 for Se."]}, "run_times": {"this_property": ["r²SCAN DFPT Γ-point phonons, permittivity and Born charges with their ground state (10 atoms, 98 k-points, further k-points of its own for the field's response): 32 s on 16 vCPUs (Intel Xeon)."]}}